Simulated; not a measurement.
{"material": "amorphous Sc₀.₇Mg₀.₃O₁.₃₅ on 4H-SiC", "family": "amorphous insulators on GaN and silicon carbide", "design": {"channel": "4H-SiC", "host": "Sc", "guest": "Mg", "share": 0.3, "nitrogen": 0}, "what": "one cell of amorphous Sc₀.₇Mg₀.₃O₁.₃₅", "formula": "Mg14Sc34O65", "method": "Quenched from the melt with the learned potential PET-MAD, which also gave the vibrations, and relaxed with its cell in r²SCAN (our DFT code). The gap with vibrations is from one snapshot, so its difference from the gap at rest is noisy. A gap is at Γ. It passes over one filled level for every 20 anions, and up to as many empty ones that are spread over fewer than ten atoms. Our DFT code is version 0.2.0, and VASP is version 6.6.1, in our patched build r10. PET-MAD gives forces in two ways, as the gradient of its energy and by a quicker direct prediction, which needn't agree with it. This cell was quenched with the gradient, and the glasses in the method's own check against measurements with the direct forces. The optical permittivity is from r²SCAN in VASP.", "check_against_measurements": {"summary": "Barriers for holes were compared with 18 photoemission values from three groups, mostly of simple oxides on GaN. A change of insulator within one group's values was 0.63 eV off, against 1.03 eV for predicting no change, but among the metal oxides alone it was hardly better than predicting no change. Barriers for electrons failed the same check (1.6 eV off, no better than no change), and oxynitrides, the interface's own dipole and the other properties are unchecked.", "properties": {"barrier for holes": {"bar": "missed, with an error in a change of 0.63 eV, where 0.5 was allowed and predicting no change gives 1.03", "least_change_taken_as_resolved": "0.65 eV"}}, "failed": {"barrier for electrons": "an error in a change of 1.63 eV, against a bar of 0.50 and 1.60 for predicting no change"}}, "known_limit": "Against 12 measured cases on GaN and SiC, ten of this method's conduction edges were within about 0.8 eV, as often high as low. MgO's was about 3 eV too low, and that of an oxide of Al and Ti 1.5 eV too high. So a change in the barrier for electrons between insulators was no better than predicting none.", "caveats": ["By our own rule, a cell is partly crystallised if its cations' strongest Bragg peak is over half a perfect crystal's. Glassy ones have 0.15 to 0.4 of it, and some lie between.", "The hybrid's gaps of these glasses can miss those of real films by about 2 eV either way. Silica's is 9.9 eV against a measured 8.9 (Afanas'ev and Stesmans, 2000), and MgO's barriers on GaN are 2.3 eV for holes and 0.1 for electrons, against a measured 1.2 and 2.8 (Supardan and colleagues, 2019)."], "quench_ps": 13.8, "partly_crystallised": false, "density_g_cm3": 3.508, "optical_permittivity_zz": 3.843, "gap_ev": {"r2scan": 4.263, "hse06": 5.351, "dielectric_dependent_pbe0": 6.193, "dielectric_dependent_pbe0_with_vibrations": 5.957}, "cations": {"Mg": {"anions_around": 4.786, "median_bond_angstrom": 2.025}, "Sc": {"anions_around": 5.676, "median_bond_angstrom": 2.091}}, "largest_force_left_ev_angstrom": 0.037, "structure_from_learned_potential": {"lattice_angstrom": [[11.14, 0.0, 0.0], [0.0, 11.14, 0.0], [0.0, 0.0, 11.14]], "sites_fractional": [["Sc", 0.3514, 0.5689, 0.7688], ["Mg", 0.428, 0.5281, 0.4351], ["Sc", 0.5348, 0.4314, 0.9267], ["O", 0.2761, 0.2897, 0.625], ["O", 0.6641, 0.8741, 0.4909], ["O", 0.7902, 0.4732, 0.6502], ["Sc", 0.9695, 0.1042, 0.467], ["Sc", 0.1779, 0.5881, 0.0019], ["O", 0.1982, 0.3909, 0.3694], ["Sc", 0.4021, 0.6147, 0.1575], ["O", 0.7317, 0.3589, 0.358], ["O", 0.6749, 0.6286, 0.2332], ["Sc", 0.8212, 0.2297, 0.2516], ["Sc", 0.5343, 0.8192, 0.6341], ["Sc", 0.3693, 0.0785, 0.8671], ["O", 0.008, 0.0931, 0.8803], ["O", 0.3415, 0.6221, 0.9376], ["O", 0.3278, 0.1544, 0.39], ["O", 0.9086, 0.9395, 0.5463], ["O", 0.5244, 0.3968, 0.5361], ["O", 0.51, 0.6669, 0.5225], ["O", 0.7225, 0.5058, 0.9293], ["Sc", 0.9381, 0.7311, 0.9663], ["O", 0.2237, 0.1888, 0.8953], ["Sc", 0.8562, 0.6464, 0.2769], ["O", 0.957, 0.6846, 0.5533], ["O", 0.182, 0.5474, 0.7166], ["O", 0.5302, 0.9214, 0.794], ["Sc", 0.7976, 0.3506, 0.9655], ["Sc", 0.4674, 0.0263, 0.3566], ["O", 0.214, 0.2492, 0.1677], ["O", 0.4716, 0.1684, 0.7344], ["O", 0.0722, 0.866, 0.7709], ["Sc", 0.6469, 0.1373, 0.7843], ["Mg", 0.8787, 0.3063, 0.6758], ["O", 0.9718, 0.6188, 0.8259], ["O", 0.1134, 0.757, 0.0233], ["Sc", 0.1481, 0.1931, 0.7267], ["Sc", 0.208, 0.8345, 0.1716], ["Sc", 0.6271, 0.4453, 0.2289], ["Mg", 0.8014, 0.7746, 0.5515], ["Mg", 0.0451, 0.4638, 0.7981], ["Sc", 0.3747, 0.1234, 0.5704], ["O", 0.5481, 0.1121, 0.5028], ["O", 0.2514, 0.0591, 0.6871], ["O", 0.7077, 0.0706, 0.9535], ["O", 0.0168, 0.4071, 0.6037], ["Mg", 0.2868, 0.3254, 0.9872], ["O", 0.523, 0.1658, 0.2482], ["O", 0.7922, 0.0636, 0.183], ["Sc", 0.1022, 0.9434, 0.9389], ["Mg", 0.4456, 0.3428, 0.6965], ["O", 0.788, 0.1116, 0.4126], ["O", 0.3718, 0.3967, 0.849], ["O", 0.8749, 0.8161, 0.3284], ["Mg", 0.0684, 0.6984, 0.6903], ["Mg", 0.1657, 0.5787, 0.3336], ["O", 0.4626, 0.0494, 0.0146], ["Sc", 0.0838, 0.3551, 0.2479], ["Sc", 0.1877, 0.4317, 0.5514], ["O", 0.1282, 0.9897, 0.119], ["Mg", 0.3083, 0.7566, 0.453], ["O", 0.2698, 0.5776, 0.4828], ["O", 0.7486, 0.6215, 0.4492], ["O", 0.7291, 0.2145, 0.6386], ["O", 0.0926, 0.0026, 0.3907], ["O", 0.5427, 0.5394, 0.073], ["Sc", 0.5745, 0.1801, 0.0712], ["O", 0.6382, 0.2823, 0.8962], ["Sc", 0.7574, 0.9533, 0.316], ["O", 0.7704, 0.7359, 0.9014], ["Sc", 0.596, 0.7336, 0.3703], ["Mg", 0.0529, 0.2522, 0.9605], ["O", 0.5297, 0.5105, 0.7502], ["Sc", 0.1938, 0.0819, 0.2636], ["Sc", 0.691, 0.8934, 0.8815], ["O", 0.7034, 0.3178, 0.1259], ["O", 0.4445, 0.3093, 0.068], ["Sc", 0.2527, 0.8802, 0.6924], ["O", 0.1706, 0.7949, 0.5652], ["Mg", 0.4785, 0.9097, 0.1296], ["Mg", 0.9433, 0.9944, 0.7246], ["O", 0.5869, 0.9021, 0.2711], ["Mg", 0.792, 0.6001, 0.7895], ["O", 0.283, 0.9199, 0.8828], ["Sc", 0.6307, 0.5518, 0.6035], ["O", 0.9249, 0.251, 0.0823], ["O", 0.5786, 0.8058, 0.0099], ["O", 0.9327, 0.332, 0.8414], ["O", 0.1572, 0.7556, 0.3253], ["Sc", 0.3775, 0.2844, 0.2533], ["O", 0.6881, 0.7118, 0.6808], ["O", 0.4592, 0.4428, 0.2862], ["Sc", 0.6426, 0.2655, 0.4871], ["O", 0.9908, 0.2292, 0.3279], ["O", 0.1296, 0.4193, 0.9625], ["O", 0.4263, 0.6901, 0.3168], ["O", 0.2295, 0.5538, 0.1664], ["Sc", 0.9, 0.5217, 0.5099], ["O", 0.3825, 0.748, 0.7324], ["O", 0.9855, 0.5225, 0.3319], ["Mg", 0.7299, 0.0284, 0.5641], ["O", 0.9144, 0.906, 0.9807], ["O", 0.3946, 0.9176, 0.5344], ["Sc", 0.4174, 0.7989, 0.912], ["O", 0.332, 0.9607, 0.249], ["O", 0.7597, 0.9913, 0.736], ["O", 0.361, 0.7827, 0.0934], ["Sc", 0.0385, 0.8347, 0.4461], ["O", 0.9942, 0.1563, 0.637], ["Sc", 0.6869, 0.6536, 0.0417], ["Sc", 0.8734, 0.0691, 0.0226], ["O", 0.8695, 0.6385, 0.101]]}, "structure_after_r2scan": {"lattice_angstrom": [[10.683, 0.477, 0.103], [0.477, 11.507, 0.37], [0.103, 0.37, 11.233]], "sites_fractional": [["Sc", 0.3486, 0.5747, 0.788], ["Mg", 0.4101, 0.4736, 0.4144], ["Sc", 0.5774, 0.4422, 0.9096], ["O", 0.2666, 0.2852, 0.6385], ["O", 0.639, 0.911, 0.4862], ["O", 0.7857, 0.4908, 0.6429], ["Sc", 0.9531, 0.1076, 0.476], ["Sc", 0.1335, 0.5953, 0.0352], ["O", 0.2377, 0.3806, 0.3736], ["Sc", 0.3933, 0.609, 0.1268], ["O", 0.7506, 0.3636, 0.3452], ["O", 0.7106, 0.6195, 0.2077], ["Sc", 0.8257, 0.2288, 0.2429], ["Sc", 0.5258, 0.8299, 0.6335], ["Sc", 0.3774, 0.0699, 0.8677], ["O", 0.0169, 0.0977, 0.8959], ["O", 0.3127, 0.6294, 0.9506], ["O", 0.3093, 0.1357, 0.3985], ["O", 0.8923, 0.939, 0.5476], ["O", 0.5157, 0.4158, 0.5605], ["O", 0.4856, 0.7036, 0.5016], ["O", 0.7608, 0.513, 0.9255], ["Sc", 0.9431, 0.7573, 0.9227], ["O", 0.2391, 0.1972, 0.9114], ["Sc", 0.8786, 0.6649, 0.2452], ["O", 0.9542, 0.6828, 0.5398], ["O", 0.192, 0.5309, 0.7048], ["O", 0.514, 0.9092, 0.7994], ["Sc", 0.8423, 0.3512, 0.954], ["Sc", 0.4591, 0.9968, 0.3849], ["O", 0.2038, 0.2423, 0.1778], ["O", 0.4809, 0.1699, 0.7498], ["O", 0.0569, 0.8625, 0.7876], ["Sc", 0.6657, 0.1672, 0.774], ["Mg", 0.8731, 0.3256, 0.6633], ["O", 0.9808, 0.6235, 0.8131], ["O", 0.1067, 0.78, 0.0399], ["Sc", 0.1121, 0.1926, 0.7647], ["Sc", 0.2017, 0.8473, 0.1819], ["Sc", 0.628, 0.4443, 0.222], ["Mg", 0.7851, 0.7843, 0.5245], ["Mg", 0.0685, 0.4681, 0.8204], ["Sc", 0.3573, 0.1282, 0.579], ["O", 0.533, 0.1351, 0.5085], ["O", 0.2454, 0.0642, 0.7149], ["O", 0.6985, 0.0936, 0.9456], ["O", 0.008, 0.3963, 0.5538], ["Mg", 0.3004, 0.3342, 0.9836], ["O", 0.52, 0.1136, 0.2548], ["O", 0.7668, 0.0757, 0.1741], ["Sc", 0.1006, 0.9383, 0.9468], ["Mg", 0.426, 0.3322, 0.7013], ["O", 0.7773, 0.1166, 0.3993], ["O", 0.4021, 0.4052, 0.8519], ["O", 0.864, 0.8225, 0.3287], ["Mg", 0.0734, 0.6846, 0.6735], ["Mg", 0.1646, 0.5873, 0.334], ["O", 0.4731, 0.0415, 0.0187], ["Sc", 0.0953, 0.3579, 0.2773], ["Sc", 0.1846, 0.4261, 0.5552], ["O", 0.1189, 0.0116, 0.1182], ["Mg", 0.3004, 0.7307, 0.4793], ["O", 0.2656, 0.5688, 0.4756], ["O", 0.7321, 0.632, 0.4381], ["O", 0.7381, 0.2277, 0.6132], ["O", 0.0746, 0.9971, 0.3949], ["O", 0.5537, 0.5398, 0.0551], ["Sc", 0.581, 0.1603, 0.0887], ["O", 0.7007, 0.3126, 0.8534], ["Sc", 0.7344, 0.9629, 0.3139], ["O", 0.7669, 0.7503, 0.8787], ["Sc", 0.5879, 0.7032, 0.3413], ["Mg", 0.1104, 0.1795, 0.039], ["O", 0.5431, 0.5604, 0.7706], ["Sc", 0.1817, 0.0822, 0.2832], ["Sc", 0.6767, 0.9135, 0.8939], ["O", 0.7044, 0.3213, 0.112], ["O", 0.4453, 0.2952, 0.0898], ["Sc", 0.2402, 0.8914, 0.6978], ["O", 0.1633, 0.8007, 0.5748], ["Mg", 0.4724, 0.9077, 0.1361], ["Mg", 0.9275, 0.9855, 0.7153], ["O", 0.5821, 0.8726, 0.2727], ["Mg", 0.7929, 0.6143, 0.7725], ["O", 0.2803, 0.9191, 0.8961], ["Sc", 0.6125, 0.5682, 0.5997], ["O", 0.9355, 0.2352, 0.0801], ["O", 0.5794, 0.8013, 0.0142], ["O", 0.9735, 0.3331, 0.8121], ["O", 0.1573, 0.7566, 0.3312], ["Sc", 0.3838, 0.2542, 0.2633], ["O", 0.683, 0.721, 0.6565], ["O", 0.507, 0.3517, 0.3289], ["Sc", 0.6293, 0.2807, 0.4678], ["O", 0.0015, 0.2225, 0.3324], ["O", 0.1378, 0.4383, 0.9784], ["O", 0.4782, 0.5819, 0.2881], ["O", 0.2275, 0.5496, 0.1781], ["Sc", 0.8906, 0.5324, 0.4943], ["O", 0.3676, 0.7512, 0.7367], ["O", 0.9937, 0.5306, 0.3203], ["Mg", 0.7045, 0.044, 0.5601], ["O", 0.8844, 0.9164, 0.972], ["O", 0.3793, 0.9416, 0.5558], ["Sc", 0.4154, 0.7924, 0.9135], ["O", 0.3235, 0.9489, 0.2664], ["O", 0.7417, 0.0049, 0.736], ["O", 0.3626, 0.7804, 0.1107], ["Sc", 0.0266, 0.8385, 0.4472], ["O", 0.99, 0.14, 0.6448], ["Sc", 0.7035, 0.6509, 0.0264], ["Sc", 0.8654, 0.0751, 0.0199], ["O", 0.9194, 0.6467, 0.0733]]}, "run_times": ["r²SCAN and HSE06 on the channel's crystal in our DFT code (8 atoms): 8 s on 16 vCPUs (Intel Xeon).", "melt and quench of the insulator on the channel with PET-MAD, 10 runs (281 atoms): 958 to 2,313 s each on 16 vCPUs (AMD EPYC, Intel Xeon).", "r²SCAN relaxation of the stack in our DFT code, 10 runs (377 atoms): 169 to 602 s each on 16 vCPUs (AMD EPYC, Intel Xeon).", "melt, quench and vibrations of the glass with PET-MAD, on its energy's gradient, 6 runs (113 atoms): 3,272 to 5,153 s each on 4 vCPUs (AMD EPYC, Intel Xeon).", "r²SCAN relaxation of the glass in our DFT code, 6 runs (113 atoms): 91 to 219 s each on 16 vCPUs (AMD EPYC).", "levels of the glass in our DFT code, once with HSE06 and twice with dielectric-dependent PBE0, 6 runs (113 atoms): 243 to 772 s each on 16 vCPUs (AMD EPYC, Intel Xeon)."]}